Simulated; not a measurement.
{"formula": "Mg3PdAl3Sn2", "space_group": "P-62m", "property": "Bader charges", "method": {"name": "r²SCAN, with Bader's analysis of the density", "program": "our DFT code", "known_error": "In our tests on over 100 crystals, our DFT code's and VASP's mean charges of an element differed by 0.01 e in the median, and by about 0.3 e at most, in perchlorates, where our DFT code's match a calculation with all the electrons."}, "notes": ["A Bader charge is not an oxidation state: in a salt it's usually smaller, and in an alloy it also counts how the atoms share the space.", "Our own script averages the atoms' charges, and gives any maximum of the density on a bond between two like atoms of a non-metal or metalloid to those atoms.", "Electrons between the atoms, as in an electride, count as an atom's unless the density has a maximum there.", "The values leave out spin–orbit coupling.", "The remaining notes are on the crystal's structure and ground state.", "r²SCAN puts grey tin, the reference for Sn, about 0.1 eV per atom too far below white tin, the metal (against the real difference in Mehl et al., arXiv:2010.07168). So a metal's formation energy can be about 0.1 eV too high for each Sn atom, as our fit to measured intermetallics also finds, with a wide scatter. That changes its energy above the hull only where elemental Sn is a competing phase."], "values": {"mean_charges_e": {"Mg": 1.57, "Pd": -3.7, "Al": 1.16, "Sn": -2.25}, "mean_basin_volumes_Å3": {"Mg": 6.9, "Pd": 36.6, "Al": 12.6, "Sn": 42.2}}, "structure": {"cell": {"a": 7.115, "c": 4.096}, "sites": [["Mg", "3f", 0.376, 0, 0], ["Pd", "1a", 0, 0, 0], ["Al", "3g", 0.772, 0, 0.5], ["Sn", "2d", "1/3", "2/3", 0.5]], "relaxed_in": "r²SCAN", "starting_structure": "a guess, made by putting other elements into a known structure and scaling its cell"}, "ground_state": {"method": "r²SCAN", "program": "our DFT code", "energy_above_hull_meV_per_atom": 65, "magnetic_order": "none"}, "run_times": {"this_property": ["Our DFT code, r²SCAN single point with Bader charges (9 atoms, 588 k-points): 30 s on 4 vCPUs (AMD EPYC)."]}}